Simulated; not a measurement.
{"formula": "InSe3", "space_group": "P1", "property": "point defect", "of": {"defect": "Se vacancy", "site": ["Se", "1a", 0.9793, 0.7258, 0.347]}, "method": {"name": "DD-RSH-CAM supercell at one k-point, with the atoms held where r²SCAN+rVV10 left them after a search in PBEsol, and corrected for its size", "program": "VASP 6.6.1, with our DFT code for the band gap and the permittivities, and pydefect 0.10.1 for the correction", "known_error": "Seven anion vacancies' levels were 0.2 eV from measured ones on average."}, "caution": "Some of these results are doubtful; see the notes after them.", "values": {"host_band_gap_eV": 1.59, "stable_charges": [2, 1, 0, -2, -3], "further_charges_may_be_stable": true, "transition_levels": [{"charges": "+2/+1", "above_valence_band_eV": 0.1, "below_conduction_band_eV": 1.49}, {"charges": "+1/0", "above_valence_band_eV": 0.4, "below_conduction_band_eV": 1.18}, {"charges": "0/-2", "above_valence_band_eV": 1.45, "below_conduction_band_eV": 0.14}, {"charges": "-2/-3", "above_valence_band_eV": 1.52, "below_conduction_band_eV": 0.07}]}, "structure": {"cell": {"a": 4.102, "b": 7.622, "c": 8.078, "alpha": 67.22, "beta": 84, "gamma": 81}, "sites": [["In", "1a", 0, 0, 0], ["In", "1a", 0.4339, 0.4613, 0.7293], ["Se", "1a", 0.2597, 0.8247, 0.5396], ["Se", "1a", 0.4144, 0.5359, 0.2465], ["Se", "1a", 0.4706, 0.2672, 0.5252], ["Se", "1a", 0.5559, 0.9015, 0.8641], ["Se", "1a", 0.9059, 0.3609, 0.9621], ["Se", "1a", 0.9793, 0.7258, 0.347]], "relaxed_in": "r²SCAN+rVV10", "starting_structure": "a calculated one from the Alexandria database"}, "ground_state": {"method": "r²SCAN+rVV10", "program": "our DFT code", "energy_above_hull_meV_per_atom": 85, "magnetic_order": "none"}, "notes_on_the_results": {"notes": ["Charges from +2 to −4 were calculated, in a supercell of 48 atoms whose images lie 10.9 Å apart. There, at one mean-value k-point, away from Γ, VASP relaxed 28 defect structures with PBEsol, and then, with r²SCAN+rVV10, the best at each charge that the defect held. A relaxation stops, often at its first step in the second functional, once it is predicted to gain under 4 meV more in the first or 8 meV in the second, and that gain is counted. One that runs out of steps may have up to 50 meV left. The size correction (after Kumagai and Oba) uses a static permittivity of 8.7 to 19.7 by axis. Of three sites it is on the one that is lowest at a charge of 0, by 0.44 and 1.27 eV in PBEsol. Its other charges were started only there, and on another site its levels may differ. Of the six sites that Se has, only three were calculated.", "VASP then ran DD-RSH-CAM on seven of the defect's structures and on the perfect cell, with the atoms held. Those are the states that were stable in r²SCAN or might become so, and the hybrid hasn't tested any other charge. The valence-band top is the perfect cell's highest level, moved by r²SCAN's step from its k-point to the true top, and the gap of 1.6 eV is DD-RSH-CAM's by our DFT code. DD-RSH-CAM's share of exact exchange falls from 100% at short range to 12% at long range, which is the inverse of the crystal's electronic permittivity, and is half way between at 0.4 Å.", "As the Fermi level rises through the gap, the defect's charge seems to go from +2 to +1, then 0, then −2, then −3. (+2/+1) lies 0.10 eV above the valence-band top and 1.49 eV below the conduction-band bottom. (+1/0) lies 0.40 eV above the valence-band top and 1.18 eV below the conduction-band bottom. (0/−2) lies 1.45 eV above the valence-band top and 0.14 eV below the conduction-band bottom. It takes more than one electron at once (negative U), and there the charge −1 lies 0.18 eV higher. (−2/−3) lies 1.52 eV above the valence-band top and 0.07 eV below the conduction-band bottom.", "Counting from the valence-band top, the study from r²SCAN+rVV10's energies, in HSE06's gap of 1.4 eV, has (+2/+1) at 0.09 eV; (+1/0) at 0.26 eV; (0/−3) at 1.18 eV; (−3/−4) at 1.38 eV. That puts (+2/+1) 1.31 eV, (+1/0) 1.14 eV, (0/−3) 0.22 eV and (−3/−4) 0.03 eV below HSE06's conduction-band bottom.", "At a charge of 0, one Se atom nearby moves 2.3 Å, into the empty site (so that the vacancy is then on that atom's site), and then has 2 Se at 2.46 to 2.97 Å and 1 In at 2.59 Å. At a charge of +1, with one unpaired electron and 66% of the atoms' spin on two Se, one In atom nearby moves 1.9 Å away from the site, and then has 5 Se at 2.63 to 2.90 Å, and two Se have formed a bond of 2.36 Å. At a charge of −2, one Se atom nearby moves 2.4 Å, into the empty site (so that the vacancy is then on that atom's site), and then has 2 Se at 2.46 to 2.95 Å and 1 In at 2.58 Å, and 4 atoms have between them formed 2 Se–Se bonds of 2.46 to 2.57 Å. At a charge of +2, one In atom nearby moves 1.9 Å away from the site, and then has 5 Se at 2.62 to 2.90 Å, and two Se have formed a bond of 2.36 Å. At a charge of −3, with one unpaired electron and 53% of the atoms' spin on one In and two Se, one In atom nearby moves 1.5 Å towards the site, and then has 4 Se at 2.71 to 3.07 Å, and two Se have formed a bond of 2.76 Å.", "At a charge of −4, DD-RSH-CAM leaves a force of 0.9 eV/Å, net of any in the perfect cell, on an atom of a localised state that misses being stable by 0.02 eV, so that state might gain up to some tenths of an eV by relaxing.", "That near the valence-band top, and at so high a charge, (+2/+1) may not lie in the gap at all, given the error of the correction for the cell's size. That near the conduction-band bottom, and at so high a charge, (0/−2) and (−2/−3) may not lie in the gap at all, given the error of the correction for the cell's size.", "At a charge of 0 and −2 the vacancy has moved from the site that is named to a neighbouring one, which may be of another kind. Only the nearest neighbours are listed, so longer bonds may be left out.", "The study in r²SCAN has these doubts, which the hybrid hasn't tested. A separate search, for the crystal's doping limits, found this defect lower, with a formation energy at the valence-band top of 2.36 eV at a charge of −2 and 3.90 eV at −3, though perhaps on another site. So a stable charge or a level may be missing or wrong here.", "The remaining notes are on the crystal's structure and ground state.", "Another structure of this formula, one from Alexandria in space group P1 too but with its atoms arranged differently, lies 22 meV per atom below the crystal.", "At its size, the gap in r²SCAN+rVV10 is typically 20 to 40% too narrow, by our tests, and can be under half the real one."]}, "run_times": {"this_property": ["Our DFT code, r²SCAN DFPT permittivity and Born charges with their ground state (8 atoms, 96 k-points, further k-points of its own for the field's response): 89 s on 16 vCPUs (AMD EPYC).", "Our DFT code, RPA@r²SCAN dielectric matrix at one q-point with its ground state (8 atoms, 2 k-points, 958 empty bands, 150 eV screening cutoff): 24 s on 16 vCPUs (Intel Xeon).", "Our DFT code, DD-RSH-CAM single point (8 atoms, 72 k-points): 6.5 min on 16 vCPUs (Intel Xeon).", "Our DFT code, DD-RSH-CAM's screened stand-in single point with band energies (8 atoms, 72 k-points, bands at 5 k-points): 5.9 min on 16 vCPUs (Intel Xeon).", "Our DFT code, r²SCAN single point (8 atoms, 48 k-points): 16 s on 4 vCPUs (AMD EPYC).", "Our DFT code, r²SCAN single point (8 atoms, 180 k-points): 14 s on 16 vCPUs (AMD EPYC).", "Our DFT code, r²SCAN single point with band energies (8 atoms, 96 k-points, bands at 298 k-points): 22 s on 16 vCPUs (AMD EPYC).", "Our DFT code, r²SCAN single point with band energies (8 atoms, 96 k-points, bands at 22 k-points): 32 s on 4 vCPUs (AMD EPYC).", "Our DFT code, HSE06 single point with band energies (8 atoms, 72 k-points, bands at 5 k-points): 6.3 min on 16 vCPUs (Intel Xeon).", "Our DFT code, r²SCAN single point with band energies (8 atoms, 96 k-points, bands at 4 k-points): 28 s on 4 vCPUs (Intel Xeon).", "Our DFT code, r²SCAN DFPT Γ-point phonons, permittivity and Born charges with their ground state (8 atoms, 96 k-points, further k-points of its own for the field's response): 4.1 min on 16 vCPUs (Intel Xeon).", "pydefect, finite-size charge corrections, 34 runs: 2 to 3 s each on 4 vCPUs, summing to 87 s.", "Its runs, timed or not, include those on the perfect crystal, and the semilocal search for the defect's structures."]}}